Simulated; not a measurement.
{"formula": "C4H8Br2N4", "space_group": "P2_1/c", "property": "spin–orbit splittings at the band edges", "method": {"name": "r²SCAN with spin–orbit coupling", "program": "dft", "known_error": "In our tests on 11 semiconductors with no atom heavier than tellurium, r²SCAN's split-off energies were typically 5% under the measured ones (in Carrier and Wei, arXiv:cond-mat/0403409), while its gaps are usually too narrow, and its spin splittings have had only one test against measurement (Sakano et al., arXiv:1205.3005)."}, "notes": ["The bands, and so the gap, were made self-consistent with spin–orbit coupling, with no atom moved.", "The crystal has an inversion, which with time reversal keeps every level twofold, so no band's spins are split.", "Coordinates of k are in the reciprocal axes of the conventional cell.", "The remaining notes are on the crystal's structure and ground state.", "In a crystal of molecules, the gap in r²SCAN+rVV10 was typically 35 to 45% narrower than by G₀W₀ in our tests."], "values": {"r²SCAN_gap_without_the_coupling_eV": 3.91, "r²SCAN_gap_with_the_coupling_eV": 3.83, "valence_top_at": "Γ", "conduction_bottom_at": "zone-boundary point k = (0, 0.5, 0)", "valence_spin_splitting_meV": 0, "valence_spin_splitting_coefficient_α_eV_Å": 0, "conduction_spin_splitting_meV": 0, "conduction_spin_splitting_coefficient_α_eV_Å": 0}, "structure": {"cell": {"a": 11.517, "b": 5.485, "c": 15.235, "beta": 121.37}, "sites": [["C", "4e", 0.0012, 0.242, 0.1256], ["C", "4e", 0.1477, 0.1939, 0.2061], ["C", "4e", 0.3068, 0.0535, 0.6797], ["C", "4e", 0.3509, 0.174, 0.0974], ["H", "4e", 0.0287, 0.6679, 0.4496], ["H", "4e", 0.0666, 0.6765, 0.3497], ["H", "4e", 0.1607, 0.0016, 0.2282], ["H", "4e", 0.1818, 0.1963, 0.775], ["H", "4e", 0.3069, 0.6091, 0.2196], ["H", "4e", 0.3937, 0.0927, 0.0558], ["H", "4e", 0.4137, 0.6592, 0.0597], ["H", "4e", 0.4578, -0.0198, 0.3675], ["N", "4e", 0.24, 0.2427, 0.1698], ["N", "4e", 0.2666, 0.0689, 0.1189], ["N", "4e", 0.378, 0.0928, 0.6344], ["N", "4e", 0.4656, 0.5795, 0.1315], ["Br", "4e", 0.0381, 0.0931, 0.3974], ["Br", "4e", 0.3244, 0.6912, 0.3919]], "relaxed_in": "r²SCAN+rVV10", "starting_structure": "a measured one from the Crystallography Open Database"}, "ground_state": {"method": "r²SCAN+rVV10", "program": "dft", "energy_above_hull_meV_per_atom": 334, "magnetic_order": "none"}, "notes_on_the_results": {"notes": ["Without the coupling, neither edge is a threefold level that lies clear of the other bands, so no split-off energy is given."]}, "run_times": {"this_property": ["r²SCAN single point, 2 runs (72 atoms): 6 s (12 k-points) and 11 s (48 k-points) on 16 vCPUs (AMD EPYC).", "r²SCAN single point with band energies, 3 runs (72 atoms, 12 k-points): from 27 s (bands at 10 k-points) to 53 s (bands at 48 k-points) on 16 vCPUs (Intel Xeon), summing to 1.8 min.", "r²SCAN+SOC single point with band energies (72 atoms, 12 k-points, with a search for the band edges over many further k-points): 3.0 min on 16 vCPUs (Intel Xeon).", "Together these used 82 vCPU-minutes."]}}